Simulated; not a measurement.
{"formula": "C4H4N6S4Zn", "space_group": "P2_12_12_1", "property": "band gap under pressure", "method": {"name": "r²SCAN+rVV10, from cells of slightly less and more volume with the shape and atoms relaxed, at 0 K", "program": "dft", "known_error": "In our tests of r²SCAN on nine mostly stiff crystals without moments, the gap's dE/d ln V was on average 1.0 eV from the measured one and its dE/dP 7 meV per GPa, though a soft crystal's error per GPa can be many times that."}, "notes": ["The remaining notes are on the crystal's structure and ground state.", "The gap in r²SCAN+rVV10 is typically 20 to 30% too narrow, by our tests."], "structure": {"cell": {"a": 8.119, "b": 11.028, "c": 11.093}, "sites": [["Zn", "4a", 0.115, 0.1231, 0.1412], ["C", "4a", 0.0536, 0.392, 0.1042], ["C", "4a", 0.1535, 0.0865, 0.6042], ["C", "4a", 0.1893, 0.5589, 0.2074], ["C", "4a", 0.2449, 0.8533, 0.9085], ["N", "4a", 0.0398, 0.5326, 0.2477], ["N", "4a", 0.0357, 0.9386, 0.3107], ["N", "4a", 0.0792, 0.0711, 0.7103], ["N", "4a", 0.1638, 0.9443, 0.9533], ["N", "4a", 0.2218, 0.9797, 0.0635], ["N", "4a", 0.2177, 0.3523, 0.7528], ["H", "4a", -0.0089, 0.1321, 0.7332], ["H", "4a", 0.1399, 0.0301, 0.7791], ["H", "4a", 0.0937, 0.3531, 0.7411], ["H", "4a", 0.2401, 0.6923, 0.3268], ["S", "4a", -0.0007, 0.2664, 0.0181], ["S", "4a", 0.0961, 0.198, 0.502], ["S", "4a", 0.2009, 0.7839, 0.7729], ["S", "4a", 0.2447, 0.4674, 0.0868]], "relaxed_in": "r²SCAN+rVV10", "starting_structure": "a measured one from the Crystallography Open Database"}, "values": {"gap_slope_with_pressure_meV_per_GPa": -99.8, "gap_slope_with_log_volume_eV": 1.78, "least_direct_gap_slope_with_log_volume_eV": 1.99, "hydrostatic_bulk_modulus_GPa": 17.8}, "ground_state": {"method": "r²SCAN+rVV10", "program": "dft", "energy_above_hull_meV_per_atom": 215, "band_gap_eV": 3.31, "magnetic_order": "none"}, "notes_on_the_results": {"notes": ["With 2% less and more volume (steps of 0.02 in ln V), and the shape and atoms relaxed, the pressure changes by +0.39 and −0.33 GPa, which is a bulk modulus of 17.8 GPa. Each 1% of volume changes a by 0.37%, b by 0.38% and c by 0.25%.", "The r²SCAN+rVV10 gap changes by −38 meV when squeezed and by +34 meV when stretched, so dE/d ln V is 1.78 eV and dE/dP is −99.8 meV per GPa.", "The least direct gap changes by −44 meV when squeezed and by +36 meV when stretched, so its dE/d ln V is 1.99 eV and its dE/dP is −111.5 meV per GPa."]}, "run_times": {"this_property": ["r²SCAN+rVV10 relaxation in a fixed cell, 8 runs (76 atoms, 54 k-points): from 86 s (4 steps) to 3.2 min (8 steps) on 16 vCPUs (Intel Xeon), summing to 20 min.", "r²SCAN+rVV10 single point with band energies, 3 runs (76 atoms, 12 k-points, bands at 22 k-points): 23 to 44 s each on 16 vCPUs, summing to 1.7 min.", "Together these used 5.8 vCPU-hours."]}}